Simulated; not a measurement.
{"formula": "La3Cu3Sb4", "space_group": "I-43d", "property": "point defect", "of": {"defect": "Tb on La's site"}, "method": {"name": "r²SCAN supercell at one k-point, searched from several starting structures in PBEsol, corrected for its size, and set against HSE06's band edges, with the 4f electrons of Tb held in the core, as many as Tb³⁺ has", "program": "VASP 6.6.1, with our DFT code for the band edges and the permittivity, and pydefect 0.10.1 for the correction", "known_error": "This sort of defect wasn't checked systematically, but donors' levels deeper than 0.1 eV were 0.4 eV from measured ones on average, and anion vacancies' 0.6 eV; any level at which the 4f shell of Tb gains or loses an electron is missing, and so is any charge that needs one; formation energies were 0.5 eV off for Schottky and Frenkel pairs, nearly all in halides, and a like calculation of neutral oxygen vacancies was 0.8 eV off."}, "notes": ["Charges from +2 to −2 were calculated, in a supercell of 60 atoms whose images lie 9.9 Å apart. There, at one mean-value k-point, away from Γ, VASP relaxed 15 defect structures with PBEsol, and then, with r²SCAN, the best at each charge that the defect held. A relaxation stops, often at its first step in the second functional, once it is predicted to gain under 4 meV more in the first or 8 meV in the second, and that gain is counted. One that runs out of steps may have up to 50 meV left. The size correction (after Kumagai and Oba) uses a static permittivity of 25, from our DFT code's perturbation theory with r²SCAN. That functional gives this crystal a direct gap of only 0.43 eV, so the permittivity is a rough one, from a coarse k-mesh that avoids the points of high symmetry.", "An electron that might trap itself beside it wasn't sought. Only the nearest neighbours are listed, so longer bonds may be left out."], "caution": "Some of these results are doubtful; see the notes after them.", "values": {"host_band_gap_eV": 0.54, "stable_charges": [0], "transition_levels": [], "formation_energy_with_fermi_level_at_valence_band_top_eV": {"0": 0.18}, "formation_energy_with_fermi_level_in_mid_gap_eV": 0.18, "growth_for_these_energies": {"favours_the_defect": "most", "chemical_potentials_from_elements_at_0_K_eV": {"Tb": -2.57, "La": -2.85}, "in_equilibrium_with": ["elemental Cu", "solid LaCuSb₂ from the Materials Project", "solid TbSb from the Materials Project"]}}, "structure": {"cell": {"a": 9.888}, "sites": [["La", "12a", 0.375, 0, 0.25], ["Cu", "12b", 0.875, 0, 0.25], ["Sb", "16c", 0.0779, 0.0779, 0.0779]], "relaxed_in": "r²SCAN", "starting_structure": "a calculated one from the Materials Project"}, "ground_state": {"method": "r²SCAN", "program": "our DFT code", "energy_above_hull_meV_per_atom": 0, "magnetic_order": "none"}, "notes_on_the_results": {"notes": ["Aligned by the mean electrostatic potential, HSE06's valence-band top lies 0.15 eV below r²SCAN's, and its conduction-band bottom 0.02 eV below r²SCAN's, whose gap is 0.41 eV with the supercell's settings. These values leave out spin–orbit coupling, which narrows the ground state's gap by 0.10 eV. Unless it is said below, a deep level stays put while those edges move, so its depth changes by that edge's shift.", "The defect is neutral at every Fermi level, with no level in the gap.", "At a charge of 0, it has 4 Cu at 2.95 to 2.98 Å and 8 Sb at 3.32 to 3.48 Å, where La had 4 Cu at 3.03 Å and 8 Sb at 3.36 to 3.48 Å.", "The 4f electrons of Tb are held in the core, so any band edge, level or trapping that they would bring is left out. Much of the conduction-band bottom lies on La, whose 4f levels r²SCAN misplaces, so the defect's levels are less sure than usual.", "The remaining notes are on the crystal's structure and ground state.", "The ground state's band edges weren't searched for again with spin–orbit coupling, so its gap with that may be too wide.", "In r²SCAN, a gap as narrow as this crystal's is often half the real one, or less."]}, "run_times": {"this_property": ["Our DFT code, r²SCAN single point (20 atoms, 3×3×3 k-mesh): 12 s on 4 vCPUs (Intel Xeon 6975P-C).", "Our DFT code, HSE06 single point with band energies (20 atoms, 32 k-points, bands at 1 k-point): 5.2 min on 16 vCPUs (Intel Xeon).", "Our DFT code, r²SCAN single point with band energies (20 atoms, 4×4×4 k-mesh, bands at 4 k-points): 39 s on 4 vCPUs (Intel Xeon).", "Our DFT code, r²SCAN DFPT permittivity and Born charges with their ground state (20 atoms, 3×3×3 k-mesh): 15 min on 16 vCPUs (Intel Xeon).", "Our DFT code, r²SCAN DFPT Γ-point phonons with their ground state (20 atoms, 3×3×3 k-mesh): 24 min on 16 vCPUs (AMD EPYC).", "pydefect, finite-size charge corrections, 12 runs: 2 to 3 s each on 4 vCPUs (AMD EPYC), summing to 28 s.", "Its runs, timed or not, include those on the perfect crystal, and any on an element, but not those behind its hull of competing phases."]}}